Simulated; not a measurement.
{"formula": "Tl4ICl3", "space_group": "Cmmm", "property": "Bader charges", "method": {"name": "r²SCAN+rVV10, with Bader's analysis of the density", "program": "our DFT code", "known_error": "In our tests on over 100 crystals, our DFT code's and VASP's mean charges of an element differed by 0.01 e in the median, and by about 0.3 e at most, in perchlorates, where our DFT code's match a calculation with all the electrons."}, "notes": ["A Bader charge is not an oxidation state: in a salt it's usually smaller, and in an alloy it also counts how the atoms share the space.", "Our own script averages the atoms' charges, and gives any maximum of the density on a bond between two like atoms of a non-metal or metalloid to those atoms.", "The values leave out spin–orbit coupling.", "The remaining notes are on the crystal's structure and ground state.", "Without spin–orbit coupling, the gap in r²SCAN+rVV10 of a halide of Tl or Pb is typically about 10% too narrow.", "With spin–orbit coupling a gap in r²SCAN+rVV10 is usually too narrow, so it needn't be nearer the real one than the gap without."], "values": {"mean_charges_e": {"Tl": 0.69, "I": -0.56, "Cl": -0.73}, "mean_basin_volumes_Å3": {"Tl": 32.6, "I": 47.3, "Cl": 33.1}}, "structure": {"cell": {"a": 9.13, "b": 13.045, "c": 4.651}, "sites": [["Tl", "4g", 0.229, 0, 0], ["Tl", "4j", 0, 0.2402, 0.5], ["I", "2c", 0.5, 0, 0.5], ["Cl", "2d", 0, 0, 0.5], ["Cl", "4e", 0.25, 0.25, 0]], "relaxed_in": "r²SCAN+rVV10", "starting_structure": "a calculated one from the Alexandria database"}, "ground_state": {"method": "r²SCAN+rVV10", "program": "our DFT code", "energy_above_hull_meV_per_atom": 50, "magnetic_order": "none"}, "run_times": {"this_property": ["Our DFT code, r²SCAN+rVV10 single point with Bader charges (8 atoms, 128 k-points): 15 s on 4 vCPUs (AMD EPYC)."]}}